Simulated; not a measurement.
{"formula": "Co3CrSe4", "space_group": "P-43m", "property": "band gap and magnetic moments under pressure", "method": {"name": "r²SCAN, from cells of slightly less and more volume with the shape and atoms relaxed, at 0 K", "program": "dft", "known_error": "In our tests of r²SCAN on nine mostly stiff crystals without moments, the gap's dE/d ln V was on average 1.0 eV from the measured one and its dE/dP 7 meV per GPa, though a soft crystal's error per GPa can be many times that, and those tests say nothing of a magnet's slopes."}, "notes": ["The remaining notes are on the crystal's structure and ground state.", "r²SCAN's large moments can open a gap in a chalcogenide or pnictide of Fe, Co or Ni that is really a metal, as FeSe is, though a real gap may also be over twice as wide.", "r²SCAN can choose the wrong magnetic order, or give one to a crystal that really has none.", "r²SCAN puts the magnetic metals Cr, Fe and Co too low in energy beside many of their compounds, so this crystal's energy above the hull may be too high."], "caution": "The crystal's structure or ground state is in some doubt; see the notes after the results.", "structure": {"cell": {"a": 5.505}, "sites": [["Co", "3c", 0, 0.5, 0.5], ["Cr", "1b", 0.5, 0.5, 0.5], ["Se", "4e", 0.2465, 0.2465, 0.2465]], "relaxed_in": "r²SCAN", "starting_structure": "a calculated one from the Alexandria database"}, "values": {"gap_slope_with_pressure_meV_per_GPa": -38.3, "gap_slope_with_log_volume_eV": 1.35, "least_direct_gap_slope_with_log_volume_eV": 1.28, "log_moment_slope_with_log_volume": 0.66, "hydrostatic_bulk_modulus_GPa": 35.4}, "ground_state": {"method": "r²SCAN", "program": "dft", "energy_above_hull_meV_per_atom": 123, "band_gap_eV": 0.24, "magnetic_order": "antiferromagnetic"}, "notes_on_the_results": {"notes": ["With 1% less and more volume (steps of 0.01 in ln V), and the shape and atoms relaxed, in the same magnetic order, the pressure changes by +0.36 and −0.35 GPa, which is a bulk modulus of 35.4 GPa.", "The r²SCAN gap changes by −14 meV when squeezed and by +13 meV when stretched, so dE/d ln V is 1.35 eV and dE/dP is −38.3 meV per GPa.", "The least direct gap changes by −13 meV when squeezed and by +13 meV when stretched, so its dE/d ln V is 1.28 eV and its dE/dP is −36.2 meV per GPa.", "The integral of the spin density's size, which is 1.28 μB per atom, changes by −0.67% when squeezed and by +0.65% when stretched, so d ln m/d ln V is 0.66.", "The remaining notes are on the crystal's structure and ground state.", "In its magnetic order, a distortion strains the crystal by up to 2.1% and shifts atoms by up to 0.05 Å, which is averaged out in the structure that is given."]}, "run_times": {"this_property": ["r²SCAN relaxation in a fixed cell, 7 runs (16 atoms, 120 k-points, spin-polarised): from 33 s (1 step) to 90 s (5 steps) on 16 vCPUs (AMD EPYC), summing to 7.1 min.", "r²SCAN single point with band energies, 3 runs (16 atoms, 120 k-points, bands at 147 k-points, spin-polarised): 75 to 80 s each on 16 vCPUs (AMD EPYC), summing to 3.9 min.", "Together these used 2.9 vCPU-hours."]}}